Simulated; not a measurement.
{"formula": "Nb3Ni6Al2", "space_group": "Im-3m", "property": "relaxed structure and formation energy", "method": {"name": "r²SCAN", "program": "dft", "known_error": "On alloys and other crystals with few anions or none in our tests, it missed measured formation enthalpies by 0.05 eV per atom and volumes by 1.5% on average. Its competing phases and elements may have used any of our builds. Put on one zero, their energies agreed within 0.13 meV per atom in nine of ten, but about one magnetic run in fifty ended in another state."}, "notes": ["A learned potential took the relaxation's first steps, and DFT finished it. No distortion of lower symmetry was looked for, except any that an order of spins or orbitals brings, so the crystal may be unstable against one.", "The hull is built from a list of measured and predicted phases of these elements, in the same method. Most of those were relaxed by a learned potential and then loosely by DFT, which in a few left the potential's cell as it was.", "In our tests the cohesive energies of 22 transition metals missed by 0.4 eV per atom on average, and a compound carries its elements' errors in proportion.", "The states at the Fermi level are averaged over about 0.1 eV.", "The formation energy is relative to bcc Nb, ferromagnetic fcc Ni and fcc Al.", "Our list of phases has no other structure of this formula, so none was compared."], "structure": {"cell": {"a": 8.296}, "sites": [["Nb", "12e", 0.2616, 0, 0], ["Ni", "24h", 0, 0.3458, 0.3458], ["Al", "8c", 0.25, 0.25, 0.25]], "relaxed_in": "r²SCAN", "before_relaxation": {"source": "a calculated one from the Alexandria database", "space_group": "Im-3m", "cell": {"a": 8.369}, "sites": [["Nb", "12e", 0.2593, 0, 0], ["Ni", "24h", 0, 0.346, 0.346], ["Al", "8c", 0.25, 0.25, 0.25]]}}, "values": {"formation_energy_eV_per_atom": -0.369, "energy_above_hull_meV_per_atom": 44, "cohesive_energy_eV_per_atom": 5.31, "band_gap_eV": 0.0, "states_at_fermi_level_per_eV_per_atom": 0.82, "unenhanced_sommerfeld_coefficient_mJ_per_K2_per_mol_of_atoms": 1.93, "density_g_per_cm3": 7.97, "volume_Å3_per_atom": 12.97, "magnetic_order": "none", "dimensions_of_bonding": 3, "is_polar": false, "nearest_neighbours_Å": {"Ni–Al": 2.36, "Nb–Ni": 2.68}, "neighbours": {"Nb": "8 Ni (4 at 2.68 and 4 at 2.95 Å), 4 Al at 2.93 Å and 4 Nb at 3.07 Å", "Ni": "2 Al at 2.36 Å, 6 Ni (4 at 2.41 and 2 at 2.56 Å) and 4 Nb (2 at 2.68 and 2 at 2.95 Å) [distorted icosahedron]", "Al": "6 Ni at 2.36 Å and 6 Nb at 2.93 Å [icosahedron]"}, "lowest_mixture_of_other_formulas": [{"formula": "Ni2NbAl", "space_group": "P6_3/mmc", "share_of_atoms": 0.727, "formation_energy_eV_per_atom": -0.47, "structure_is_from": "Alexandria"}, {"formula": "NbNi3", "space_group": "Pmmn", "share_of_atoms": 0.194, "formation_energy_eV_per_atom": -0.281, "structure_is_from": "the Materials Project"}, {"formula": "Nb7Ni6", "space_group": "R-3m", "share_of_atoms": 0.079, "formation_energy_eV_per_atom": -0.21, "structure_is_from": "the Materials Project"}], "energy_above_that_mixture_meV_per_atom": 44}, "notes_on_the_results": {"notes": ["No lower state came from starting with parallel or opposed spins."]}, "run_times": {"relaxation_and_ground_state": ["The learned potential PET-OMat, first guess at the structure, which DFT may not use (22 atoms): 8 s on 4 vCPUs (Intel Xeon).", "r²SCAN single point, 7 runs (22 atoms): from 8 s (5×5×5 k-mesh, light settings) to 17 s (32 k-points, spin-polarised) on 4 vCPUs (Intel Xeon), summing to 96 s.", "r²SCAN single point, 5 runs (spin-polarised, light settings): from 11 s to 37 s (both of those: 22 atoms, 5×5×5 k-mesh) on 16 vCPUs (Intel Xeon), summing to 2.1 min.", "r²SCAN relaxation (22 atoms, 5×5×5 k-mesh, 5 steps): 7 s on 16 vCPUs (Intel Xeon).", "r²SCAN single point with band energies (22 atoms, 6×6×6 k-mesh, bands at 47 k-points): 18 s on 16 vCPUs (Intel Xeon).", "Together these used 47 vCPU-minutes."]}}